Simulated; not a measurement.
{"formula": "V2Pd", "space_group": "P4/nmm", "property": "relaxed structure and formation energy", "method": {"name": "r²SCAN", "program": "dft", "known_error": "On magnetic metals in our tests, it missed measured formation enthalpies by 0.08 eV per atom and volumes by 2% on average. Its competing phases and elements may have used any of our builds. Put on one zero, their energies agreed within 0.13 meV per atom in nine of ten, but about one magnetic run in fifty ended in another state."}, "notes": ["A learned potential took the relaxation's first steps, and DFT finished it. No distortion of lower symmetry was looked for, except any that an order of spins or orbitals brings, so the crystal may be unstable against one.", "The hull is built from a list of measured and predicted phases of these elements, in the same method. Most of those were relaxed by a learned potential and then loosely by DFT, which in a few left the potential's cell as it was.", "In our tests the cohesive energies of 22 transition metals missed by 0.4 eV per atom on average, and a compound carries its elements' errors in proportion.", "The states at the Fermi level are averaged over about 0.1 eV.", "A label such as V1 counts that element's sites, in the structure's order.", "The formation energy is relative to bcc V and fcc Pd (ferromagnetic in r²SCAN, unlike the real metal; the moments lower that metal by about 10 meV per Pd atom).", "r²SCAN can give a metal moments that are too large, or that the real one lacks, and can choose the wrong order."], "values": {"formation_energy_eV_per_atom": -0.199, "energy_above_hull_meV_per_atom": 1, "cohesive_energy_eV_per_atom": 4.68, "band_gap_eV": 0.0, "states_at_fermi_level_per_eV_per_atom": 0.78, "unenhanced_sommerfeld_coefficient_mJ_per_K2_per_mol_of_atoms": 1.84, "density_g_per_cm3": 8.29, "volume_Å3_per_atom": 13.91, "magnetic_order": "antiferromagnetic", "kind_of_order_is_decided_in_this_method": true, "net_moment_μB_per_formula_unit": 0.0, "dimensions_of_bonding": 3, "is_polar": false, "nearest_neighbours_Å": {"V–V": 2.56, "V–Pd": 2.59}, "neighbours": {"V1": "13 V (8 at 2.56 to 2.58 and 5 at 2.94 to 2.98 Å) and 1 Pd at 3.00 Å", "V2": "9 V (4 at 2.58, 1 at 2.94 and 4 at 2.98 Å) and 4 Pd at 2.59 Å", "Pd": "5 V (4 at 2.59 and 1 at 3.00 Å) and 8 Pd (4 at 2.86 and 4 at 2.98 Å)"}, "lowest_mixture_of_other_formulas": [{"formula": "V3Pd2", "space_group": "I4/mmm", "share_of_atoms": 0.714, "formation_energy_eV_per_atom": -0.228, "structure_is_from": "OQMD"}, {"formula": "V5Pd", "space_group": "C2/m", "share_of_atoms": 0.286, "formation_energy_eV_per_atom": -0.126, "structure_is_by_analogy": true}], "energy_above_that_mixture_meV_per_atom": 1}, "structure": {"origin_choice": 2, "cell": {"a": 2.982, "c": 9.387}, "sites": [["V", "2c", 0.25, 0.25, 0.0769], ["V", "2c", 0.25, 0.25, 0.7641], ["Pd", "2c", 0.25, 0.25, 0.397]], "relaxed_in": "r²SCAN", "before_relaxation": {"source": "a guess, made by putting other elements into another crystal's structure, and relaxing or resizing it with learned potentials", "space_group": "P4/nmm", "origin_choice": 2, "cell": {"a": 2.988, "c": 9.309}, "sites": [["V", "2c", 0.25, 0.25, 0.0783], ["V", "2c", 0.25, 0.25, 0.7625], ["Pd", "2c", 0.25, 0.25, 0.3964]]}}, "notes_on_the_results": {"notes": ["An estimate puts this formula's other structure higher. It rests on a stored DFT result in the DFT code's r²SCAN. The nearest is in space group Fmmm, and is estimated to lie about 45 meV per atom higher.", "The relaxed crystal is itself among the listed phases, one built by analogy with a form of Ta₂Se."]}, "run_times": {"relaxation_and_ground_state": ["The learned potential PET-OMat, first guess at the structure, which DFT may not use (6 atoms): 7 s on 4 vCPUs (AMD EPYC).", "r²SCAN single point, 12 runs: from 7 s (6 atoms, 392 k-points, light settings) to 23 s (12 atoms, 196 k-points, spin-polarised, light settings) on 4 vCPUs (AMD EPYC), summing to 2.5 min.", "r²SCAN single point, 2 runs (12 atoms, spin-polarised): 15 s (216 k-points, light settings) and 17 s (576 k-points) on 16 vCPUs (AMD EPYC).", "r²SCAN relaxation, 2 runs (6 atoms, 486 k-points, 6 steps): 13 to 14 s each on 4 vCPUs (AMD EPYC).", "r²SCAN relaxation, 2 runs: 11 s (6 atoms, 1,152 k-points, 6 steps) and 22 s (12 atoms, 256 k-points, spin-polarised, 7 steps) on 16 vCPUs (AMD EPYC).", "r²SCAN single point with band energies (12 atoms, 576 k-points, bands at 246 k-points, spin-polarised): 37 s on 16 vCPUs (AMD EPYC).", "Together these used 39 vCPU-minutes."]}}